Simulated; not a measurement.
{"material": "amorphous Si₀.₇Ge₀.₃O₂ on 4H-SiC", "family": "amorphous insulators on GaN and silicon carbide", "design": {"channel": "4H-SiC", "host": "Si", "guest": "Ge", "share": 0.3, "nitrogen": 0}, "what": "one periodic stack of amorphous Si₀.₇Ge₀.₃O₂ and 4H-SiC(0001), with two interfaces", "formula": "C120Ge11H24O84Si145", "method": "Quenched from the melt with the learned potential PET-MAD, and partly relaxed in r²SCAN with the channel's inner planes held. The barriers use this stack's line-up, HSE06 edges for the channel, and dielectric-dependent PBE0 edges for the vibrating glass. The channel is two mirrored halves, whose backs are capped with hydrogen and face each other across a gap.", "check_against_measurements": {"summary": "Barriers for holes were compared with 18 photoemission values from three groups, mostly of simple oxides on GaN. A change of insulator within one group's values was 0.63 eV off, against 1.03 eV for predicting no change, but among the metal oxides alone it was hardly better than predicting no change. Barriers for electrons failed the same check (1.6 eV off, no better than no change), and oxynitrides, the interface's own dipole and the other properties are unchecked.", "properties": {"barrier for holes": {"bar": "missed, with an error in a change of 0.63 eV, where 0.5 was allowed and predicting no change gives 1.03", "least_change_taken_as_resolved": "0.65 eV"}}, "failed": {"barrier for electrons": "an error in a change of 1.63 eV, against a bar of 0.50 and 1.60 for predicting no change"}}, "known_limit": "Against 12 measured cases on GaN and SiC, ten of this method's conduction edges were within about 0.8 eV, as often high as low. MgO's was about 3 eV too low, and that of an oxide of Al and Ti 1.5 eV too high. So a change in the barrier for electrons between insulators was no better than predicting none.", "caveats": ["By our own rule, a cell is partly crystallised if its cations' strongest Bragg peak is over half a perfect crystal's. Glassy ones have 0.15 to 0.4 of it, and some lie between.", "The hybrid's gaps of these glasses can miss those of real films by about 2 eV either way. Silica's is 9.9 eV against a measured 8.9 (Afanas'ev and Stesmans, 2000), and MgO's barriers on GaN are 2.3 eV for holes and 0.1 for electrons, against a measured 1.2 and 2.8 (Supardan and colleagues, 2019)."], "against_photoemission": "This very pair wasn't compared. In the check's SiO₂ on 4H-SiC, the insulator's conduction edge over the channel's valence edge is 0.13 eV above one group's measured value, and the barrier for holes is 0.88 eV above one group's measured value. This design may miss by another amount.", "quench_ps": 13.8, "partly_crystallised": false, "strongest_bragg_peak_of_the_cations": 0.227, "barriers_ev": {"electrons": 2.059, "holes": 2.958}, "r2scan_gap_at_one_k_point_ev": 0.014, "largest_force_left_ev_angstrom": 0.127, "structure_from_learned_potential": {"lattice_angstrom": [[9.228, 5.328, 0.0], [-9.228, 5.328, 0.0], [0.0, 0.0, 46.99]], "sites_fractional": [["Si", 0.9979, 0.5037, 0.5841], ["Si", 0.1601, 0.8327, 0.5838], ["Si", 0.9899, 0.0003, 0.585], ["Si", 0.1692, 0.3396, 0.5846], ["Si", 0.3328, 0.6687, 0.582], ["Si", 0.3316, 0.1681, 0.5831], ["Si", 0.4972, 0.5036, 0.583], ["Si", 0.6707, 0.844, 0.5851], ["Si", 0.4974, 0.0019, 0.5813], ["Si", 0.6631, 0.3332, 0.5822], ["Si", 0.8328, 0.6698, 0.5833], ["Si", 0.8276, 0.1656, 0.5825], ["C", 0.165, 0.6684, 0.5697], ["C", 0.3274, 0.999, 0.5695], ["C", 0.1644, 0.1691, 0.5715], ["C", 0.3321, 0.5021, 0.5684], ["C", 0.5003, 0.8357, 0.5699], ["C", 0.4977, 0.3366, 0.5693], ["C", 0.6662, 0.6718, 0.5713], ["C", 0.8301, 0.0032, 0.5682], ["C", 0.6641, 0.1687, 0.5681], ["C", 0.8308, 0.5007, 0.5698], ["C", 0.9976, 0.8359, 0.5696], ["C", 0.9992, 0.3362, 0.5715], ["Si", 0.1662, 0.6669, 0.5298], ["Si", 0.3315, 0.9993, 0.5296], ["Si", 0.166, 0.167, 0.5307], ["Si", 0.3329, 0.4998, 0.5293], ["Si", 0.5007, 0.8338, 0.5298], ["Si", 0.4994, 0.334, 0.5296], ["Si", 0.667, 0.6682, 0.5304], ["Si", 0.8326, 0.0, 0.5295], ["Si", 0.6665, 0.1669, 0.529], ["Si", 0.833, 0.5, 0.5298], ["Si", 0.9997, 0.8341, 0.53], ["Si", 0.0002, 0.334, 0.5305], ["C", 0.1667, 0.5, 0.5163], ["C", 0.3333, 0.8333, 0.5163], ["C", 0.1667, 1.0, 0.5163], ["C", 0.3333, 0.3333, 0.5163], ["C", 0.5, 0.6667, 0.5163], ["C", 0.5, 0.1667, 0.5163], ["C", 0.6667, 0.5, 0.5163], ["C", 0.8333, 0.8333, 0.5163], ["C", 0.6667, 1.0, 0.5163], ["C", 0.8333, 0.3333, 0.5163], ["C", 0.0, 0.6667, 0.5163], ["C", 0.0, 0.1667, 0.5163], ["Si", 0.1667, 0.5, 0.476], ["Si", 0.3333, 0.8333, 0.476], ["Si", 0.1667, 1.0, 0.476], ["Si", 0.3333, 0.3333, 0.476], ["Si", 0.5, 0.6667, 0.476], ["Si", 0.5, 0.1667, 0.476], ["Si", 0.6667, 0.5, 0.476], ["Si", 0.8333, 0.8333, 0.476], ["Si", 0.6667, 1.0, 0.476], ["Si", 0.8333, 0.3333, 0.476], ["Si", 0.0, 0.6667, 0.476], ["Si", 0.0, 0.1667, 0.476], ["C", 0.1667, 0.6667, 0.4626], ["C", 0.3333, 0.0, 0.4626], ["C", 0.1667, 0.1667, 0.4626], ["C", 0.3333, 0.5, 0.4626], ["C", 0.5, 0.8333, 0.4626], ["C", 0.5, 0.3333, 0.4626], ["C", 0.6667, 0.6667, 0.4626], ["C", 0.8333, 0.0, 0.4626], ["C", 0.6667, 0.1667, 0.4626], ["C", 0.8333, 0.5, 0.4626], ["C", 0.0, 0.8333, 0.4626], ["C", 0.0, 0.3333, 0.4626], ["Si", 0.1667, 0.6667, 0.4224], ["Si", 0.3333, 0.0, 0.4224], ["Si", 0.1667, 0.1667, 0.4224], ["Si", 0.3333, 0.5, 0.4224], ["Si", 0.5, 0.8333, 0.4224], ["Si", 0.5, 0.3333, 0.4224], ["Si", 0.6667, 0.6667, 0.4224], ["Si", 0.8333, 0.0, 0.4224], ["Si", 0.6667, 0.1667, 0.4224], ["Si", 0.8333, 0.5, 0.4224], ["Si", 0.0, 0.8333, 0.4224], ["Si", 0.0, 0.3333, 0.4224], ["C", 1.0, 0.5, 0.4092], ["C", 0.1667, 0.8333, 0.4092], ["C", 0.0, 0.0, 0.4092], ["C", 0.1667, 0.3333, 0.4092], ["C", 0.3333, 0.6667, 0.4092], ["C", 0.3333, 0.1667, 0.4092], ["C", 0.5, 0.5, 0.4092], ["C", 0.6667, 0.8333, 0.4092], ["C", 0.5, 1.0, 0.4092], ["C", 0.6667, 0.3333, 0.4092], ["C", 0.8333, 0.6667, 0.4092], ["C", 0.8333, 0.1667, 0.4092], ["Si", 1.0, 0.5, 0.3689], ["Si", 0.1667, 0.8333, 0.3689], ["Si", 0.0, 0.0, 0.3689], ["Si", 0.1667, 0.3333, 0.3689], ["Si", 0.3333, 0.6667, 0.3689], ["Si", 0.3333, 0.1667, 0.3689], ["Si", 0.5, 0.5, 0.3689], ["Si", 0.6667, 0.8333, 0.3689], ["Si", 0.5, 1.0, 0.3689], ["Si", 0.6667, 0.3333, 0.3689], ["Si", 0.8333, 0.6667, 0.3689], ["Si", 0.8333, 0.1667, 0.3689], ["C", 0.1667, 0.6667, 0.3554], ["C", 0.3333, 0.0, 0.3554], ["C", 0.1667, 0.1667, 0.3554], ["C", 0.3333, 0.5, 0.3554], ["C", 0.5, 0.8333, 0.3554], ["C", 0.5, 0.3333, 0.3554], ["C", 0.6667, 0.6667, 0.3554], ["C", 0.8333, 0.0, 0.3554], ["C", 0.6667, 0.1667, 0.3554], ["C", 0.8333, 0.5, 0.3554], ["C", 0.0, 0.8333, 0.3554], ["C", 0.0, 0.3333, 0.3554], ["H", 0.1667, 0.6667, 0.3327], ["H", 0.3333, 0.0, 0.3327], ["H", 0.1667, 0.1667, 0.3327], ["H", 0.3333, 0.5, 0.3327], ["H", 0.5, 0.8333, 0.3327], ["H", 0.5, 0.3333, 0.3327], ["H", 0.6667, 0.6667, 0.3327], ["H", 0.8333, 0.0, 0.3327], ["H", 0.6667, 0.1667, 0.3327], ["H", 0.8333, 0.5, 0.3327], ["H", 0.0, 0.8333, 0.3327], ["H", 0.0, 0.3333, 0.3327], ["Si", 0.0078, 0.5128, 0.9978], ["Si", 0.179, 0.8372, 0.9985], ["Si", 0.0034, 0.0028, 0.001], ["Si", 0.1681, 0.3357, 0.0019], ["Si", 0.3371, 0.6614, 0.9976], ["Si", 0.3361, 0.1777, 0.9984], ["Si", 0.5022, 0.5026, 0.0019], ["Si", 0.6738, 0.8414, 0.9991], ["Si", 0.502, 0.0042, 0.9984], ["Si", 0.6697, 0.3354, 0.0003], ["Si", 0.8305, 0.6629, 0.9976], ["Si", 0.8372, 0.1703, 0.0014], ["C", 0.1744, 0.6704, 0.0129], ["C", 0.3374, 0.0086, 0.0122], ["C", 0.1686, 0.1681, 0.0143], ["C", 0.3356, 0.5008, 0.0151], ["C", 0.5022, 0.8353, 0.0115], ["C", 0.5038, 0.3359, 0.0141], ["C", 0.6704, 0.6718, 0.0126], ["C", 0.8372, 0.0032, 0.0151], ["C", 0.668, 0.1678, 0.0131], ["C", 0.8369, 0.5028, 0.0128], ["C", 0.0033, 0.8313, 0.0108], ["C", 0.0024, 0.3413, 0.0126], ["Si", 0.1682, 0.6671, 0.0529], ["Si", 0.334, 0.0019, 0.0528], ["Si", 0.1673, 0.1667, 0.0538], ["Si", 0.3337, 0.5007, 0.0541], ["Si", 0.5, 0.8334, 0.0525], ["Si", 0.5002, 0.3331, 0.0537], ["Si", 0.6677, 0.668, 0.0532], ["Si", 0.8337, 0.0003, 0.0541], ["Si", 0.6662, 0.1663, 0.0534], ["Si", 0.8343, 0.5009, 0.0531], ["Si", 0.0005, 0.8322, 0.0524], ["Si", 0.0004, 0.3355, 0.0532], ["C", 0.1667, 0.5, 0.0669], ["C", 0.3333, 0.8333, 0.0669], ["C", 0.1667, 1.0, 0.0669], ["C", 0.3333, 0.3333, 0.0669], ["C", 0.5, 0.6667, 0.0669], ["C", 0.5, 0.1667, 0.0669], ["C", 0.6667, 0.5, 0.0669], ["C", 0.8333, 0.8333, 0.0669], ["C", 0.6667, 1.0, 0.0669], ["C", 0.8333, 0.3333, 0.0669], ["C", 0.0, 0.6667, 0.0669], ["C", 0.0, 0.1667, 0.0669], ["Si", 0.1667, 0.5, 0.1072], ["Si", 0.3333, 0.8333, 0.1072], ["Si", 0.1667, 1.0, 0.1072], ["Si", 0.3333, 0.3333, 0.1072], ["Si", 0.5, 0.6667, 0.1072], ["Si", 0.5, 0.1667, 0.1072], ["Si", 0.6667, 0.5, 0.1072], ["Si", 0.8333, 0.8333, 0.1072], ["Si", 0.6667, 1.0, 0.1072], ["Si", 0.8333, 0.3333, 0.1072], ["Si", 0.0, 0.6667, 0.1072], ["Si", 0.0, 0.1667, 0.1072], ["C", 0.1667, 0.6667, 0.1206], ["C", 0.3333, 0.0, 0.1206], ["C", 0.1667, 0.1667, 0.1206], ["C", 0.3333, 0.5, 0.1206], ["C", 0.5, 0.8333, 0.1206], ["C", 0.5, 0.3333, 0.1206], ["C", 0.6667, 0.6667, 0.1206], ["C", 0.8333, 0.0, 0.1206], ["C", 0.6667, 0.1667, 0.1206], ["C", 0.8333, 0.5, 0.1206], ["C", 0.0, 0.8333, 0.1206], ["C", 0.0, 0.3333, 0.1206], ["Si", 0.1667, 0.6667, 0.1608], ["Si", 0.3333, 0.0, 0.1608], ["Si", 0.1667, 0.1667, 0.1608], ["Si", 0.3333, 0.5, 0.1608], ["Si", 0.5, 0.8333, 0.1608], ["Si", 0.5, 0.3333, 0.1608], ["Si", 0.6667, 0.6667, 0.1608], ["Si", 0.8333, 0.0, 0.1608], ["Si", 0.6667, 0.1667, 0.1608], ["Si", 0.8333, 0.5, 0.1608], ["Si", 0.0, 0.8333, 0.1608], ["Si", 0.0, 0.3333, 0.1608], ["C", 1.0, 0.5, 0.174], ["C", 0.1667, 0.8333, 0.174], ["C", 0.0, 0.0, 0.174], ["C", 0.1667, 0.3333, 0.174], ["C", 0.3333, 0.6667, 0.174], ["C", 0.3333, 0.1667, 0.174], ["C", 0.5, 0.5, 0.174], ["C", 0.6667, 0.8333, 0.174], ["C", 0.5, 1.0, 0.174], ["C", 0.6667, 0.3333, 0.174], ["C", 0.8333, 0.6667, 0.174], ["C", 0.8333, 0.1667, 0.174], ["Si", 1.0, 0.5, 0.2143], ["Si", 0.1667, 0.8333, 0.2143], ["Si", 0.0, 0.0, 0.2143], ["Si", 0.1667, 0.3333, 0.2143], ["Si", 0.3333, 0.6667, 0.2143], ["Si", 0.3333, 0.1667, 0.2143], ["Si", 0.5, 0.5, 0.2143], ["Si", 0.6667, 0.8333, 0.2143], ["Si", 0.5, 1.0, 0.2143], ["Si", 0.6667, 0.3333, 0.2143], ["Si", 0.8333, 0.6667, 0.2143], ["Si", 0.8333, 0.1667, 0.2143], ["C", 0.1667, 0.6667, 0.2278], ["C", 0.3333, 0.0, 0.2278], ["C", 0.1667, 0.1667, 0.2278], ["C", 0.3333, 0.5, 0.2278], ["C", 0.5, 0.8333, 0.2278], ["C", 0.5, 0.3333, 0.2278], ["C", 0.6667, 0.6667, 0.2278], ["C", 0.8333, 0.0, 0.2278], ["C", 0.6667, 0.1667, 0.2278], ["C", 0.8333, 0.5, 0.2278], ["C", 0.0, 0.8333, 0.2278], ["C", 0.0, 0.3333, 0.2278], ["H", 0.1667, 0.6667, 0.2505], ["H", 0.3333, 0.0, 0.2505], ["H", 0.1667, 0.1667, 0.2505], ["H", 0.3333, 0.5, 0.2505], ["H", 0.5, 0.8333, 0.2505], ["H", 0.5, 0.3333, 0.2505], ["H", 0.6667, 0.6667, 0.2505], ["H", 0.8333, 0.0, 0.2505], ["H", 0.6667, 0.1667, 0.2505], ["H", 0.8333, 0.5, 0.2505], ["H", 0.0, 0.8333, 0.2505], ["H", 0.0, 0.3333, 0.2505], ["O", 0.8468, 0.6631, 0.6177], ["O", 0.971, 0.6617, 0.6661], ["O", 0.597, 0.4298, 0.9169], ["O", 0.8364, 0.6987, 0.712], ["O", 0.8416, 0.1568, 0.967], ["O", 0.1731, 0.2361, 0.858], ["Ge", 0.2391, 0.865, 0.7214], ["O", 0.3285, 0.1776, 0.8244], ["O", 0.8688, 0.4881, 0.919], ["O", 0.7494, 0.1524, 0.8886], ["Ge", 0.2238, 0.7944, 0.8348], ["O", 0.9033, 0.0478, 0.8671], ["Si", 0.0608, 0.0646, 0.8647], ["O", 0.3495, 0.3409, 0.7733], ["O", 0.0416, 0.4932, 0.7908], ["Si", 0.3808, 0.713, 0.7543], ["Ge", 0.5519, 0.0429, 0.6835], ["O", 0.9899, 0.2231, 0.7098], ["Ge", 0.7374, 0.2403, 0.8581], ["Si", 0.44, 0.4911, 0.7903], ["Si", 0.0369, 0.5876, 0.9287], ["O", 0.3842, 0.9028, 0.6958], ["O", 0.4942, 0.0075, 0.9636], ["O", 0.1786, 0.1761, 0.681], ["O", 0.6119, 0.5514, 0.7848], ["O", 0.9954, 0.5267, 0.6187], ["O", 0.359, 0.5492, 0.6645], ["O", 0.6924, 0.3723, 0.8676], ["O", 0.2206, 0.1468, 0.7348], ["Si", 0.6864, 0.9451, 0.763], ["O", 0.3325, 0.4362, 0.9236], ["O", 0.0184, 0.5471, 0.9637], ["O", 0.3566, 0.1679, 0.6175], ["O", 0.1027, 0.9921, 0.8908], ["O", 0.337, 0.6363, 0.9641], ["O", 0.6128, 0.0867, 0.8375], ["Si", 0.5818, 0.7192, 0.8769], ["Si", 0.9506, 0.4835, 0.8191], ["Si", 0.1839, 0.0312, 0.8134], ["O", 0.9269, 0.1146, 0.6586], ["O", 0.3343, 0.2131, 0.9639], ["O", 0.6549, 0.3581, 0.7508], ["Ge", 0.3292, 0.6093, 0.9228], ["O", 0.5147, 0.88, 0.7546], ["Si", 0.0038, 0.1158, 0.6876], ["O", 0.3606, 0.6663, 0.7211], ["O", 0.9477, 0.3964, 0.7399], ["O", 0.4185, 0.6371, 0.8884], ["Si", 0.3339, 0.3078, 0.844], ["Si", 0.603, 0.4436, 0.8824], ["O", 0.0794, 0.2641, 0.7619], ["Ge", 0.7371, 0.4968, 0.7767], ["O", 0.4045, 0.6107, 0.7764], ["Si", 0.646, 0.3164, 0.7171], ["O", 0.3818, 0.7996, 0.8223], ["O", 0.6824, 0.9356, 0.7971], ["Ge", 0.7339, 0.4767, 0.9416], ["Ge", 0.0359, 0.5681, 0.7567], ["O", 0.2273, 0.7144, 0.7583], ["O", 0.4797, 0.5094, 0.6176], ["Si", 0.9484, 0.2459, 0.7416], ["Si", 0.4992, 0.1625, 0.6292], ["O", 0.1282, 0.0706, 0.7849], ["Si", 0.9881, 0.6663, 0.6323], ["Si", 0.7855, 0.0231, 0.6384], ["Si", 0.194, 0.2086, 0.7644], ["O", 0.9063, 0.6252, 0.7624], ["Si", 0.3558, 0.9096, 0.9426], ["O", 0.2454, 0.8737, 0.868], ["O", 0.7057, 0.8715, 0.9646], ["O", 0.6036, 0.787, 0.8449], ["O", 0.059, 0.6308, 0.8369], ["O", 0.4938, 0.0189, 0.6153], ["O", 0.8066, 0.638, 0.9628], ["O", 0.6498, 0.1671, 0.7109], ["O", 0.182, 0.3366, 0.9678], ["O", 0.1335, 0.8077, 0.6185], ["O", 0.2144, 0.842, 0.9646], ["Ge", 0.44, 0.6014, 0.6979], ["O", 0.198, 0.3735, 0.619], ["O", 0.9067, 0.9529, 0.7002], ["O", 0.5026, 0.1472, 0.6622], ["O", 0.7366, 0.8429, 0.7455], ["O", 0.6706, 0.3329, 0.9657], ["O", 0.3183, 0.9987, 0.9191], ["O", 0.6241, 0.7283, 0.6948], ["O", 0.6786, 0.8701, 0.6193], ["O", 0.3812, 0.8003, 0.9234], ["O", 0.6538, 0.6132, 0.8753], ["O", 0.6404, 0.3093, 0.6166], ["O", 0.142, 0.5354, 0.9157], ["O", 0.0589, 0.6527, 0.7165], ["Si", 0.8534, 0.0207, 0.9542], ["Si", 0.9099, 0.6118, 0.6986], ["O", 0.7961, 0.1098, 0.7528], ["O", 0.0795, 0.7463, 0.9147], ["O", 0.3708, 0.4367, 0.7151], ["O", 0.6559, 0.9933, 0.6629], ["O", 0.7799, 0.4447, 0.6989], ["Si", 0.3428, 0.5202, 0.6312], ["Ge", 0.5708, 0.9102, 0.827], ["Ge", 0.3178, 0.2592, 0.7067], ["O", 0.442, 0.3462, 0.87], ["O", 0.9906, 0.0098, 0.9665], ["O", 0.9548, 0.9911, 0.6176], ["O", 0.807, 0.1533, 0.6164], ["O", 0.7911, 0.4606, 0.8093], ["O", 0.3873, 0.4504, 0.8233], ["Si", 0.7748, 0.8084, 0.7138], ["O", 0.0555, 0.975, 0.8364], ["O", 0.3371, 0.6566, 0.6165], ["O", 0.4897, 0.2815, 0.7043], ["O", 0.671, 0.8643, 0.8962], ["Si", 0.3341, 0.3642, 0.9532], ["Si", 0.7966, 0.0305, 0.893], ["Si", 0.1827, 0.8988, 0.898], ["O", 0.4886, 0.4885, 0.9676], ["O", 0.9011, 0.341, 0.8393], ["O", 0.8881, 0.0599, 0.9217], ["O", 0.2131, 0.9003, 0.8071]]}, "structure_after_r2scan": {"lattice_angstrom": [[9.228, 5.328, 0.0], [-9.228, 5.328, 0.0], [0.0, 0.0, 46.99]], "sites_fractional": [["Si", 0.9961, 0.4999, 0.5841], ["Si", 0.1586, 0.8281, 0.5847], ["Si", 0.9999, 0.0, 0.5836], ["Si", 0.1684, 0.3374, 0.5841], ["Si", 0.3323, 0.6663, 0.5824], ["Si", 0.331, 0.1662, 0.583], ["Si", 0.4966, 0.5005, 0.583], ["Si", 0.67, 0.839, 0.5848], ["Si", 0.496, 0.9994, 0.5818], ["Si", 0.6619, 0.3301, 0.5829], ["Si", 0.8303, 0.6651, 0.5829], ["Si", 0.8276, 0.1632, 0.5835], ["C", 0.1643, 0.6649, 0.5701], ["C", 0.3257, 0.9955, 0.57], ["C", 0.1661, 0.169, 0.5706], ["C", 0.3316, 0.5002, 0.5684], ["C", 0.5, 0.8338, 0.5705], ["C", 0.4975, 0.3342, 0.5696], ["C", 0.6649, 0.6684, 0.5712], ["C", 0.8331, 0.0005, 0.5694], ["C", 0.6641, 0.1654, 0.5689], ["C", 0.8289, 0.4962, 0.5697], ["C", 0.997, 0.8278, 0.5689], ["C", 0.9971, 0.3322, 0.5718], ["Si", 0.1664, 0.6668, 0.53], ["Si", 0.3311, 0.9985, 0.5299], ["Si", 0.1668, 0.1676, 0.53], ["Si", 0.3331, 0.4998, 0.5293], ["Si", 0.5006, 0.8336, 0.5299], ["Si", 0.4997, 0.3338, 0.5297], ["Si", 0.6666, 0.6674, 0.5302], ["Si", 0.8334, 0.0001, 0.5297], ["Si", 0.6667, 0.1668, 0.5294], ["Si", 0.8324, 0.4991, 0.5298], ["Si", 0.9998, 0.8339, 0.5294], ["Si", 0.9997, 0.3334, 0.5304], ["C", 0.1667, 0.5, 0.5163], ["C", 0.3333, 0.8333, 0.5163], ["C", 0.1667, 1.0, 0.5163], ["C", 0.3333, 0.3333, 0.5163], ["C", 0.5, 0.6667, 0.5163], ["C", 0.5, 0.1667, 0.5163], ["C", 0.6667, 0.5, 0.5163], ["C", 0.8333, 0.8333, 0.5163], ["C", 0.6667, 1.0, 0.5163], ["C", 0.8333, 0.3333, 0.5163], ["C", 0.0, 0.6667, 0.5163], ["C", 0.0, 0.1667, 0.5163], ["Si", 0.1667, 0.5, 0.476], ["Si", 0.3333, 0.8333, 0.476], ["Si", 0.1667, 1.0, 0.476], ["Si", 0.3333, 0.3333, 0.476], ["Si", 0.5, 0.6667, 0.476], ["Si", 0.5, 0.1667, 0.476], ["Si", 0.6667, 0.5, 0.476], ["Si", 0.8333, 0.8333, 0.476], ["Si", 0.6667, 1.0, 0.476], ["Si", 0.8333, 0.3333, 0.476], ["Si", 0.0, 0.6667, 0.476], ["Si", 0.0, 0.1667, 0.476], ["C", 0.1667, 0.6667, 0.4626], ["C", 0.3333, 0.0, 0.4626], ["C", 0.1667, 0.1667, 0.4626], ["C", 0.3333, 0.5, 0.4626], ["C", 0.5, 0.8333, 0.4626], ["C", 0.5, 0.3333, 0.4626], ["C", 0.6667, 0.6667, 0.4626], ["C", 0.8333, 0.0, 0.4626], ["C", 0.6667, 0.1667, 0.4626], ["C", 0.8333, 0.5, 0.4626], ["C", 0.0, 0.8333, 0.4626], ["C", 0.0, 0.3333, 0.4626], ["Si", 0.1667, 0.6667, 0.4224], ["Si", 0.3333, 0.0, 0.4224], ["Si", 0.1667, 0.1667, 0.4224], ["Si", 0.3333, 0.5, 0.4224], ["Si", 0.5, 0.8333, 0.4224], ["Si", 0.5, 0.3333, 0.4224], ["Si", 0.6667, 0.6667, 0.4224], ["Si", 0.8333, 0.0, 0.4224], ["Si", 0.6667, 0.1667, 0.4224], ["Si", 0.8333, 0.5, 0.4224], ["Si", 0.0, 0.8333, 0.4224], ["Si", 0.0, 0.3333, 0.4224], ["C", 1.0, 0.5, 0.4092], ["C", 0.1667, 0.8333, 0.4092], ["C", 0.0, 0.0, 0.4092], ["C", 0.1667, 0.3333, 0.4092], ["C", 0.3333, 0.6667, 0.4092], ["C", 0.3333, 0.1667, 0.4092], ["C", 0.5, 0.5, 0.4092], ["C", 0.6667, 0.8333, 0.4092], ["C", 0.5, 1.0, 0.4092], ["C", 0.6667, 0.3333, 0.4092], ["C", 0.8333, 0.6667, 0.4092], ["C", 0.8333, 0.1667, 0.4092], ["Si", 1.0, 0.5, 0.3689], ["Si", 0.1667, 0.8333, 0.3689], ["Si", 0.0, 0.0, 0.3689], ["Si", 0.1667, 0.3333, 0.3689], ["Si", 0.3333, 0.6667, 0.3689], ["Si", 0.3333, 0.1667, 0.3689], ["Si", 0.5, 0.5, 0.3689], ["Si", 0.6667, 0.8333, 0.3689], ["Si", 0.5, 1.0, 0.3689], ["Si", 0.6667, 0.3333, 0.3689], ["Si", 0.8333, 0.6667, 0.3689], ["Si", 0.8333, 0.1667, 0.3689], ["C", 0.1667, 0.6667, 0.3554], ["C", 0.3333, 0.0, 0.3554], ["C", 0.1667, 0.1667, 0.3554], ["C", 0.3333, 0.5, 0.3554], ["C", 0.5, 0.8333, 0.3554], ["C", 0.5, 0.3333, 0.3554], ["C", 0.6667, 0.6667, 0.3554], ["C", 0.8333, 0.0, 0.3554], ["C", 0.6667, 0.1667, 0.3554], ["C", 0.8333, 0.5, 0.3554], ["C", 0.0, 0.8333, 0.3554], ["C", 0.0, 0.3333, 0.3554], ["H", 0.1667, 0.6667, 0.3327], ["H", 0.3333, 0.0, 0.3327], ["H", 0.1667, 0.1667, 0.3327], ["H", 0.3333, 0.5, 0.3327], ["H", 0.5, 0.8333, 0.3327], ["H", 0.5, 0.3333, 0.3327], ["H", 0.6667, 0.6667, 0.3327], ["H", 0.8333, 0.0, 0.3327], ["H", 0.6667, 0.1667, 0.3327], ["H", 0.8333, 0.5, 0.3327], ["H", 0.0, 0.8333, 0.3327], ["H", 0.0, 0.3333, 0.3327], ["Si", 0.0059, 0.5085, 0.9984], ["Si", 0.1775, 0.8345, 0.9986], ["Si", 0.0022, 0.0004, 0.001], ["Si", 0.1675, 0.3329, 0.0019], ["Si", 0.3356, 0.6595, 0.9979], ["Si", 0.3354, 0.1742, 0.9988], ["Si", 0.5014, 0.5001, 0.0019], ["Si", 0.6723, 0.8385, 0.9995], ["Si", 0.5007, 0.0015, 0.9984], ["Si", 0.669, 0.3324, 0.0008], ["Si", 0.8284, 0.6589, 0.9974], ["Si", 0.8363, 0.1676, 0.0012], ["C", 0.1721, 0.6672, 0.0132], ["C", 0.336, 0.0053, 0.0125], ["C", 0.1672, 0.1646, 0.0144], ["C", 0.3343, 0.4976, 0.0152], ["C", 0.5005, 0.8324, 0.0116], ["C", 0.5027, 0.3332, 0.0143], ["C", 0.6688, 0.6689, 0.0126], ["C", 0.8358, 0.0006, 0.0152], ["C", 0.6668, 0.1643, 0.0132], ["C", 0.8355, 0.4999, 0.0132], ["C", 0.0016, 0.8284, 0.0105], ["C", 0.0012, 0.3378, 0.0127], ["Si", 0.1681, 0.6669, 0.053], ["Si", 0.3341, 0.0018, 0.0528], ["Si", 0.1673, 0.1664, 0.0538], ["Si", 0.3337, 0.5007, 0.0542], ["Si", 0.5, 0.8332, 0.0525], ["Si", 0.5003, 0.333, 0.0538], ["Si", 0.6677, 0.6676, 0.0531], ["Si", 0.8338, 0.0002, 0.0541], ["Si", 0.6664, 0.1659, 0.0533], ["Si", 0.8344, 0.5007, 0.0531], ["Si", 0.0003, 0.8318, 0.0523], ["Si", 0.0005, 0.335, 0.0532], ["C", 0.1667, 0.5, 0.0669], ["C", 0.3333, 0.8333, 0.0669], ["C", 0.1667, 1.0, 0.0669], ["C", 0.3333, 0.3333, 0.0669], ["C", 0.5, 0.6667, 0.0669], ["C", 0.5, 0.1667, 0.0669], ["C", 0.6667, 0.5, 0.0669], ["C", 0.8333, 0.8333, 0.0669], ["C", 0.6667, 1.0, 0.0669], ["C", 0.8333, 0.3333, 0.0669], ["C", 0.0, 0.6667, 0.0669], ["C", 0.0, 0.1667, 0.0669], ["Si", 0.1667, 0.5, 0.1072], ["Si", 0.3333, 0.8333, 0.1072], ["Si", 0.1667, 1.0, 0.1072], ["Si", 0.3333, 0.3333, 0.1072], ["Si", 0.5, 0.6667, 0.1072], ["Si", 0.5, 0.1667, 0.1072], ["Si", 0.6667, 0.5, 0.1072], ["Si", 0.8333, 0.8333, 0.1072], ["Si", 0.6667, 1.0, 0.1072], ["Si", 0.8333, 0.3333, 0.1072], ["Si", 0.0, 0.6667, 0.1072], ["Si", 0.0, 0.1667, 0.1072], ["C", 0.1667, 0.6667, 0.1206], ["C", 0.3333, 0.0, 0.1206], ["C", 0.1667, 0.1667, 0.1206], ["C", 0.3333, 0.5, 0.1206], ["C", 0.5, 0.8333, 0.1206], ["C", 0.5, 0.3333, 0.1206], ["C", 0.6667, 0.6667, 0.1206], ["C", 0.8333, 0.0, 0.1206], ["C", 0.6667, 0.1667, 0.1206], ["C", 0.8333, 0.5, 0.1206], ["C", 0.0, 0.8333, 0.1206], ["C", 0.0, 0.3333, 0.1206], ["Si", 0.1667, 0.6667, 0.1608], ["Si", 0.3333, 0.0, 0.1608], ["Si", 0.1667, 0.1667, 0.1608], ["Si", 0.3333, 0.5, 0.1608], ["Si", 0.5, 0.8333, 0.1608], ["Si", 0.5, 0.3333, 0.1608], ["Si", 0.6667, 0.6667, 0.1608], ["Si", 0.8333, 0.0, 0.1608], ["Si", 0.6667, 0.1667, 0.1608], ["Si", 0.8333, 0.5, 0.1608], ["Si", 0.0, 0.8333, 0.1608], ["Si", 0.0, 0.3333, 0.1608], ["C", 1.0, 0.5, 0.174], ["C", 0.1667, 0.8333, 0.174], ["C", 0.0, 0.0, 0.174], ["C", 0.1667, 0.3333, 0.174], ["C", 0.3333, 0.6667, 0.174], ["C", 0.3333, 0.1667, 0.174], ["C", 0.5, 0.5, 0.174], ["C", 0.6667, 0.8333, 0.174], ["C", 0.5, 1.0, 0.174], ["C", 0.6667, 0.3333, 0.174], ["C", 0.8333, 0.6667, 0.174], ["C", 0.8333, 0.1667, 0.174], ["Si", 1.0, 0.5, 0.2143], ["Si", 0.1667, 0.8333, 0.2143], ["Si", 0.0, 0.0, 0.2143], ["Si", 0.1667, 0.3333, 0.2143], ["Si", 0.3333, 0.6667, 0.2143], ["Si", 0.3333, 0.1667, 0.2143], ["Si", 0.5, 0.5, 0.2143], ["Si", 0.6667, 0.8333, 0.2143], ["Si", 0.5, 1.0, 0.2143], ["Si", 0.6667, 0.3333, 0.2143], ["Si", 0.8333, 0.6667, 0.2143], ["Si", 0.8333, 0.1667, 0.2143], ["C", 0.1667, 0.6667, 0.2278], ["C", 0.3333, 0.0, 0.2278], ["C", 0.1667, 0.1667, 0.2278], ["C", 0.3333, 0.5, 0.2278], ["C", 0.5, 0.8333, 0.2278], ["C", 0.5, 0.3333, 0.2278], ["C", 0.6667, 0.6667, 0.2278], ["C", 0.8333, 0.0, 0.2278], ["C", 0.6667, 0.1667, 0.2278], ["C", 0.8333, 0.5, 0.2278], ["C", 0.0, 0.8333, 0.2278], ["C", 0.0, 0.3333, 0.2278], ["H", 0.1667, 0.6667, 0.2505], ["H", 0.3333, 0.0, 0.2505], ["H", 0.1667, 0.1667, 0.2505], ["H", 0.3333, 0.5, 0.2505], ["H", 0.5, 0.8333, 0.2505], ["H", 0.5, 0.3333, 0.2505], ["H", 0.6667, 0.6667, 0.2505], ["H", 0.8333, 0.0, 0.2505], ["H", 0.6667, 0.1667, 0.2505], ["H", 0.8333, 0.5, 0.2505], ["H", 0.0, 0.8333, 0.2505], ["H", 0.0, 0.3333, 0.2505], ["O", 0.8403, 0.6554, 0.6173], ["O", 0.9413, 0.6352, 0.6655], ["O", 0.5795, 0.4, 0.9184], ["O", 0.8243, 0.6488, 0.7169], ["O", 0.8406, 0.1519, 0.9669], ["O", 0.1505, 0.1961, 0.8548], ["Ge", 0.2213, 0.809, 0.7196], ["O", 0.3127, 0.1236, 0.8268], ["O", 0.8594, 0.4713, 0.9198], ["O", 0.6925, 0.0681, 0.8885], ["Ge", 0.2105, 0.7409, 0.8375], ["O", 0.8839, 0.0079, 0.8669], ["Si", 0.0405, 0.0256, 0.8622], ["O", 0.3438, 0.2927, 0.7727], ["O", 0.0202, 0.4056, 0.7983], ["Si", 0.37, 0.665, 0.7564], ["Ge", 0.5177, 0.0164, 0.6827], ["O", 0.9645, 0.1625, 0.7086], ["Ge", 0.6999, 0.1796, 0.8604], ["Si", 0.4374, 0.4412, 0.7902], ["Si", 0.0277, 0.5712, 0.9294], ["O", 0.3547, 0.8601, 0.6899], ["O", 0.4907, 0.0024, 0.9635], ["O", 0.1593, 0.1202, 0.6807], ["O", 0.6102, 0.501, 0.7867], ["O", 0.9875, 0.5156, 0.6188], ["O", 0.3492, 0.5336, 0.6644], ["O", 0.6556, 0.3104, 0.8711], ["O", 0.2293, 0.1019, 0.7331], ["Si", 0.6713, 0.9023, 0.7636], ["O", 0.3303, 0.4278, 0.9237], ["O", 0.0134, 0.5381, 0.9643], ["O", 0.3523, 0.1655, 0.6175], ["O", 0.0913, 0.9626, 0.8888], ["O", 0.3323, 0.6263, 0.9646], ["O", 0.5882, 0.0438, 0.8354], ["Si", 0.573, 0.6807, 0.8778], ["Si", 0.9327, 0.4214, 0.8251], ["Si", 0.1719, 0.9785, 0.8139], ["O", 0.9058, 0.0534, 0.6568], ["O", 0.3332, 0.2061, 0.9642], ["O", 0.6535, 0.3155, 0.752], ["Ge", 0.3235, 0.5977, 0.9226], ["O", 0.4968, 0.8352, 0.7574], ["Si", 0.9841, 0.0581, 0.6863], ["O", 0.3519, 0.6359, 0.7223], ["O", 0.962, 0.3527, 0.7417], ["O", 0.4098, 0.624, 0.8882], ["Si", 0.316, 0.2591, 0.844], ["Si", 0.5728, 0.3929, 0.8836], ["O", 0.0669, 0.1929, 0.7604], ["Ge", 0.7357, 0.4461, 0.7791], ["O", 0.4093, 0.5648, 0.7761], ["Si", 0.6368, 0.2884, 0.7177], ["O", 0.3682, 0.7434, 0.8258], ["O", 0.6712, 0.8928, 0.7979], ["Ge", 0.7248, 0.4645, 0.9418], ["Ge", 0.0315, 0.4943, 0.7661], ["O", 0.2103, 0.6405, 0.7646], ["O", 0.4779, 0.5043, 0.6177], ["Si", 0.9398, 0.1906, 0.7413], ["Si", 0.4922, 0.1585, 0.6295], ["O", 0.1365, 0.016, 0.7831], ["Si", 0.9777, 0.6536, 0.6323], ["Si", 0.7582, 0.0089, 0.6399], ["Si", 0.194, 0.1539, 0.7629], ["O", 0.9136, 0.5659, 0.7667], ["Si", 0.3531, 0.9014, 0.9426], ["O", 0.2323, 0.8314, 0.8696], ["O", 0.703, 0.867, 0.9651], ["O", 0.6097, 0.7682, 0.8478], ["O", 0.0472, 0.5755, 0.8402], ["O", 0.4921, 0.016, 0.6163], ["O", 0.7983, 0.627, 0.9628], ["O", 0.6083, 0.1248, 0.7122], ["O", 0.1822, 0.3306, 0.9679], ["O", 0.1269, 0.7946, 0.6193], ["O", 0.2142, 0.8366, 0.965], ["Ge", 0.417, 0.5581, 0.6986], ["O", 0.1947, 0.3656, 0.6187], ["O", 0.8879, 0.8951, 0.6991], ["O", 0.4818, 0.1355, 0.6629], ["O", 0.7221, 0.8013, 0.7459], ["O", 0.669, 0.325, 0.9665], ["O", 0.3105, 0.982, 0.9181], ["O", 0.6056, 0.6666, 0.6973], ["O", 0.6849, 0.8636, 0.6194], ["O", 0.3814, 0.7896, 0.9247], ["O", 0.6239, 0.5592, 0.8739], ["O", 0.6368, 0.3036, 0.6175], ["O", 0.136, 0.5228, 0.9165], ["O", 0.0647, 0.629, 0.711], ["Si", 0.8495, 0.0144, 0.9539], ["Si", 0.9039, 0.578, 0.6986], ["O", 0.7813, 0.0677, 0.7533], ["O", 0.0697, 0.731, 0.9168], ["O", 0.3132, 0.3842, 0.7124], ["O", 0.6398, 0.9839, 0.6641], ["O", 0.7828, 0.4057, 0.7005], ["Si", 0.339, 0.5119, 0.6309], ["Ge", 0.5568, 0.8679, 0.8271], ["Ge", 0.3054, 0.2212, 0.7048], ["O", 0.4088, 0.2945, 0.8726], ["O", 0.988, 0.007, 0.9666], ["O", 0.002, 0.9712, 0.6164], ["O", 0.8068, 0.1452, 0.6179], ["O", 0.7792, 0.4036, 0.8124], ["O", 0.3819, 0.4012, 0.8231], ["Si", 0.7586, 0.7558, 0.7151], ["O", 0.0343, 0.9324, 0.8345], ["O", 0.3356, 0.6509, 0.617], ["O", 0.4946, 0.2928, 0.7054], ["O", 0.6797, 0.8071, 0.9001], ["Si", 0.3329, 0.3557, 0.9532], ["Si", 0.777, 0.9782, 0.8934], ["Si", 0.1734, 0.8745, 0.8978], ["O", 0.4858, 0.4819, 0.9677], ["O", 0.877, 0.288, 0.8475], ["O", 0.8769, 0.0428, 0.9211], ["O", 0.196, 0.8428, 0.8101]]}, "definitions": "The barrier for holes is the channel's valence edge less the insulator's, and that for electrons is the insulator's conduction edge less the channel's. By our own rule, the glass's valence edge passes over one filled level for every 20 anions, which in oxides usually puts it 0.2 to 0.7 eV under the highest, and with nitrogen can put it further. Its conduction edge passes over up to as many empty levels that are spread over fewer than ten atoms.", "run_times": ["r²SCAN and HSE06 on the channel's crystal (8 atoms): 8 s on 16 vCPUs (Intel Xeon).", "melt, quench and vibrations of the glass with PET-MAD, 6 runs (120 atoms): 1,180 to 2,224 s each on 4 vCPUs (AMD EPYC, Intel Xeon).", "r²SCAN relaxation of the glass in the DFT code, 6 runs (120 atoms): 95 to 246 s each on 16 vCPUs (AMD EPYC, Intel Xeon).", "levels of the glass in the DFT code, once with HSE06 and twice with dielectric-dependent PBE0, 6 runs (120 atoms): 286 to 622 s each on 16 vCPUs (AMD EPYC).", "melt and quench of the insulator on the channel with PET-MAD, 10 runs (288 atoms): 823 to 2,573 s each on 16 vCPUs (AMD EPYC, Intel Xeon).", "r²SCAN relaxation of the stack in the DFT code, 10 runs (384 atoms): 162 to 491 s each on 16 vCPUs (AMD EPYC, Intel Xeon)."]}